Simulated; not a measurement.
{"formula": "C16H12CdN6S4", "space_group": "P2_1/c", "property": "band gap under pressure", "method": {"name": "r²SCAN+rVV10, from cells of slightly less and more volume with the shape and atoms relaxed, at 0 K", "program": "dft", "known_error": "In our tests of r²SCAN on nine mostly stiff crystals without moments, the gap's dE/d ln V was on average 1.0 eV from the measured one and its dE/dP 7 meV per GPa, though a soft crystal's error per GPa can be many times that."}, "notes": ["Its molecules, chains or layers are only weakly bound to one another, so the modulus, and any slope per GPa, is rough.", "The remaining notes are on the crystal's structure and ground state.", "The gap in r²SCAN+rVV10 is typically 20 to 30% too narrow, by our tests."], "structure": {"cell": {"a": 5.861, "b": 11.292, "c": 14.74, "beta": 98.6}, "sites": [["Cd", "2a", 0, 0, 0], ["C", "4e", 0.046, 0.023, 0.5408], ["C", "4e", 0.0524, 0.6528, 0.6954], ["C", "4e", 0.2586, 0.5169, 0.0955], ["C", "4e", 0.3228, 0.0334, 0.6824], ["C", "4e", 0.4018, 0.6049, 0.0671], ["C", "4e", 0.4044, 0.14, 0.3749], ["C", "4e", 0.4911, 0.6421, 0.464], ["C", "4e", 0.4845, 0.0061, 0.2612], ["N", "4e", -0.0111, 0.5754, 0.6441], ["N", "4e", 0.3187, 0.6147, 0.4895], ["N", "4e", 0.3532, 0.0905, 0.2913], ["H", "4e", 0.0408, 0.5945, 0.9286], ["H", "4e", 0.2192, 0.1027, 0.706], ["H", "4e", 0.2098, 0.1209, 0.2491], ["H", "4e", 0.3635, 0.6474, 0.0009], ["H", "4e", 0.2869, 0.2072, 0.3925], ["H", "4e", 0.4301, 0.5262, 0.6924], ["S", "4e", 0.1379, 0.7544, 0.771], ["S", "4e", 0.2706, 0.1867, 0.0703]], "relaxed_in": "r²SCAN+rVV10", "starting_structure": "a measured one from the Crystallography Open Database"}, "values": {"gap_slope_with_pressure_meV_per_GPa": 89.3, "gap_slope_with_log_volume_eV": -1.33, "least_direct_gap_slope_with_log_volume_eV": -1.33, "hydrostatic_bulk_modulus_GPa": 14.9}, "ground_state": {"method": "r²SCAN+rVV10", "program": "dft", "energy_above_hull_meV_per_atom": 239, "band_gap_eV": 1.39, "magnetic_order": "none"}, "notes_on_the_results": {"notes": ["With 2% less and more volume (steps of 0.02 in ln V), and the shape and atoms relaxed, the pressure changes by +0.32 and −0.27 GPa, which is a bulk modulus of 14.9 GPa. Each 1% of volume changes a by 0.17%, b by 0.46% and c by 0.37%, and the angles too.", "The r²SCAN+rVV10 gap changes by +27 meV when squeezed and by −27 meV when stretched, so dE/d ln V is −1.33 eV and dE/dP is 89.3 meV per GPa.", "The gap stays direct, so the least direct gap has nearly the same slope.", "The remaining notes are on the crystal's structure and ground state.", "Its volume ends 6% smaller than in the measured structure from which it began. The calculation leaves out thermal and zero-point expansion."]}, "run_times": {"this_property": ["r²SCAN+rVV10 relaxation in a fixed cell, 7 runs (78 atoms, 40 k-points): from 33 s (1 step) to 2.3 min (8 steps) on 16 vCPUs, summing to 11 min.", "r²SCAN+rVV10 single point with band energies, 3 runs (78 atoms, 12 k-points): from 35 s to 49 s (both of those: bands at 29 k-points) on 16 vCPUs, summing to 2.0 min.", "Together these used 3.3 vCPU-hours."]}}